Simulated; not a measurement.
{"formula": "KMnAlO4", "space_group": "P2/m", "property": "magnetic ordering temperature, exchange couplings and magnons", "method": {"name": "r²SCAN+U (U = 1.7 eV on Mn) fit to collinear orders' energies, with a classical Monte Carlo", "program": "The DFT code and UppASD 6.0.2", "known_error": "On oxides and fluorides with a U it was mostly too low, and came within a quarter of the measured ordering temperature for 7 of 9 in our first test but only 1 of 11 in a second, where it gave 0.1 to 2 times the measured one, and it was far too high for a ferromagnetic iodide."}, "notes": ["The couplings are from the energies of collinear orders, with the relaxed crystal held. 20 runs were made, in cells of up to 28 atoms. The k-meshes have 24 to 60 points.", "The Curie–Weiss temperature is much rougher than an ordering temperature, and can have the wrong sign where couplings compete.", "A coupling's neighbours are the number of such pairs that an atom of its first site has, on average.", "With the same couplings, quantum spins S would have mean-field and Curie–Weiss temperatures (S + 1)/S times as large as these classical ones.", "With a U the couplings and magnons may still be too strong. Classical spins order too low, which can hide that in the temperature.", "The remaining notes are on the crystal's structure and ground state.", "In our tests on oxides, the gap in r²SCAN with a U missed measured ones by 0.5 eV on average, and was about as often too wide as too narrow.", "r²SCAN+U can choose the wrong magnetic order, or give one to a crystal that really has none."], "caution": "Some of these results are doubtful; see the notes after them.", "values": {"neel_temperature_K": 25, "mean_field_temperature_K": 92, "curie_weiss_temperature_K": 66, "model_keeps_the_order": true, "magnon_bandwidth_meV": 33, "fastest_magnon_speed_km_per_s": 2.0, "mean_spins_with_what_they_induce_μB": {"Mn": 3.0}, "chief_couplings": [{"pair": "Mn–Mn", "distance_Å": 2.88, "neighbours": 2, "spins": "parallel", "J_meV": 11.6}, {"pair": "Mn–Mn", "distance_Å": 4.89, "neighbours": 2, "spins": "opposed", "J_meV": -0.8}, {"pair": "Mn–Mn", "distance_Å": 5.68, "neighbours": 4, "spins": "opposed", "J_meV": -0.46}, {"pair": "Mn–Mn", "distance_Å": 5.77, "neighbours": 2, "spins": "parallel", "J_meV": -1.4}]}, "structure": {"cell": {"a": 4.893, "b": 2.883, "c": 6.483, "beta": 105.81}, "sites": [["K", "1a", 0, 0, 0], ["Mn", "1f", 0, 0.5, 0.5], ["Al", "1g", 0.5, 0, 0.5], ["O", "2m", 0.2213, 0, 0.6571], ["O", "2n", 0.2774, 0.5, 0.3445]], "relaxed_in": "r²SCAN+U (U = 1.7 eV on Mn)", "starting_structure": "a calculated one, made by putting other elements into a structure from the Materials Project or the Crystallography Open Database and relaxing it with the learned potential PET-OMat"}, "ground_state": {"method": "r²SCAN+U", "program": "dft", "energy_above_hull_meV_per_atom": 10, "magnetic_order": "antiferromagnetic"}, "notes_on_the_results": {"notes": ["They are fitted to E = −Σ J e·e over pairs of unit vectors, so a positive J favours parallel spins. There are 7 couplings, out to 7.1 Å, which take in those of longer bonds. Of the couplings, 3 are too small to tell from none, and taken as none. The fit misses the energies by 0.04 meV per spin, where those energies span 25 meV per spin.", "All of one atom's couplings add up to: Mn +23.7 meV. In such a sum each counts as positive where it favours this order. In the model, parallel spins lie 3.4 meV per spin above this order, with the structure held.", "In the model this order is stable against every small turn, so no spiral, canting or other order lies lower.", "In one direction its order has next to no stiffness, since its layers or chains are hardly coupled or since couplings cancel, and a lone layer or chain of such spins never quite orders. So the Monte Carlo's figure is only an estimate: the temperature at which the order spreads across the finite sample that was simulated, or across one of its layers. Whether and where the real crystal orders would depend on its anisotropy and on quantum fluctuations, which are left out.", "The magnons are from linear spin-wave theory without anisotropy. The long waves' speed in the slowest direction couldn't be settled.", "The remaining notes are on the crystal's structure and ground state.", "The crystal's relaxation began in space group P-1 with 7 atoms in the primitive cell, and ended within 0.03 Å of the higher symmetry of space group P2/m."]}, "run_times": {"this_property": ["r²SCAN+U single point, 16 runs (spin-polarised): from 14 s (14 atoms, 48 k-points) to 26 s (28 atoms, 24 k-points) on 4 vCPUs (Intel Xeon), summing to 4.8 min.", "r²SCAN+U single point, 4 runs (28 atoms, spin-polarised): from 10 s to 16 s (both of those: 30 k-points) on 16 vCPUs (Intel Xeon), summing to 56 s.", "UppASD, classical Heisenberg Monte Carlo temperature scan with the model's ground state and spin waves (2 spins and 10 couplings per cell, supercells of some thousands of spins): 19 s on 16 vCPUs (AMD EPYC).", "Together these used 39 vCPU-minutes."]}}